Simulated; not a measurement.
{"material": "amorphous La₅₀Nb₁₉Si₁₇Bi₁₄ oxide", "nominal_atomic_percent": {"Bi": 5.05, "La": 18.02, "Nb": 6.85, "O": 63.96, "Si": 6.13}, "how_its_cells_were_made": "The learned potential PET-MAD-S 1.6 cooled 6 melts of about 100 atoms (starting temperature 3400 to 4300 K) at 75 to 94 K/ps, with its pressure corrected to DFT's, to 45% of their starting temperature, and then to 300 K in a few ps. VASP, in r²SCAN+rVV10 without spin, then relaxed each glass's atoms and volume at 0 K. Springs kept the hot anions from pairing. So fast a quench leaves more disorder than a real glass has, and the composition may really crystallise or unmix.", "cell": "Number 3 of 6. One cell's values scatter about the glass's.", "atoms_in_the_cell": {"Bi": 5, "La": 18, "Nb": 7, "O": 64, "Si": 6}, "structure": {"method": "A learned potential's quench, last relaxed in r²SCAN+rVV10 by our DFT code.", "cubic_cell_side_angstrom": 11.444, "positions_angstrom": {"Bi": [[4.1, 5.39, 2.24], [6.83, 10.32, 1.07], [6.78, 11.36, 4.81], [8.68, 3.0, 7.36], [2.13, 6.52, 10.74]], "La": [[10.72, 8.4, 9.61], [1.31, 0.8, 7.64], [2.75, 11.26, 4.07], [9.51, 4.46, 3.9], [2.28, 3.77, 4.87], [7.75, 6.06, 9.56], [6.32, 2.7, 2.53], [0.6, 6.78, 2.96], [3.13, 8.8, 7.72], [7.39, 6.62, 1.88], [5.96, 5.01, 5.46], [9.29, 8.76, 4.18], [3.72, 4.57, 8.28], [9.3, 1.71, 10.87], [6.16, 0.06, 9.01], [10.83, 6.12, 6.82], [1.02, 2.72, 1.61], [2.13, 10.49, 11.04]], "Nb": [[6.22, 3.33, 10.67], [0.56, 3.63, 9.24], [9.44, 11.18, 7.51], [4.99, 8.49, 4.69], [9.5, 1.42, 3.05], [7.37, 8.2, 7.04], [10.16, 10.28, 1.36]], "O": [[8.76, 4.69, 6.12], [1.68, 8.36, 9.91], [1.37, 5.52, 9.01], [9.94, 6.45, 8.9], [7.03, 8.78, 4.89], [0.09, 6.68, 0.14], [10.32, 10.03, 6.08], [0.17, 8.14, 4.91], [4.94, 10.46, 4.33], [1.44, 10.41, 6.01], [2.32, 3.61, 10.6], [4.09, 7.09, 9.37], [11.31, 9.99, 11.35], [10.12, 1.3, 6.73], [2.96, 10.08, 1.94], [9.01, 5.99, 0.25], [7.98, 8.39, 8.79], [7.19, 4.73, 3.38], [6.75, 1.47, 11.04], [10.81, 0.74, 1.36], [1.72, 3.16, 7.77], [6.97, 0.3, 2.59], [5.3, 8.53, 6.65], [6.74, 4.37, 0.65], [6.73, 6.43, 7.34], [5.65, 4.7, 9.53], [0.57, 8.33, 7.43], [2.18, 1.83, 3.28], [2.87, 7.42, 2.2], [0.28, 5.16, 4.81], [6.26, 7.41, 11.07], [8.99, 7.61, 6.3], [3.22, 8.6, 5.11], [8.28, 2.08, 4.32], [8.33, 9.04, 1.82], [2.14, 4.78, 2.56], [4.48, 2.24, 9.74], [11.01, 8.93, 2.31], [7.75, 10.33, 7.08], [0.27, 1.83, 9.69], [5.19, 9.45, 9.51], [2.66, 10.84, 8.78], [8.42, 0.76, 8.82], [8.7, 10.91, 0.12], [8.73, 2.47, 1.67], [10.79, 10.67, 8.64], [4.5, 3.97, 3.73], [3.15, 1.52, 5.99], [7.97, 3.48, 9.68], [3.54, 5.24, 6.18], [5.21, 3.13, 6.85], [5.45, 0.48, 6.91], [5.45, 1.66, 4.64], [10.86, 4.11, 10.88], [2.65, 1.25, 0.19], [10.94, 2.44, 3.56], [5.17, 6.7, 4.01], [10.52, 3.82, 8.06], [10.91, 4.81, 1.86], [9.61, 10.99, 3.28], [9.35, 6.67, 3.21], [3.93, 8.57, 0.11], [4.5, 3.15, 0.65], [5.27, 8.66, 2.4]], "Si": [[10.51, 5.4, 0.39], [3.78, 8.69, 1.76], [0.31, 9.23, 6.09], [4.77, 1.75, 6.15], [4.99, 8.07, 10.34], [3.46, 2.49, 11.0]]}}, "density": {"method": "The volume that VASP's r²SCAN+rVV10 gave after the learned potential's quench.", "known_error": "It was 4% from the measured density (root mean square) in 45 oxide glasses and dense films.", "g_per_cm3": 5.97}, "thermal_conductivity": {"method": "Calculated by the harmonic theory of Allen and Feldman, in r²SCAN+rVV10 without spin, by our plane-wave PAW DFT code. That relaxed the cell's atoms again at its volume, to 0.003 eV/Å, and found its force constants by perturbation theory, at 500 eV and Γ. They were interpolated to 4×4×4 wavevectors, with the long-ranged forces of the Born charges. A mode's diffusivity sums its couplings to the others by the heat flux, and we gave that sum's delta function a Gaussian's standard deviation of 0.96 meV, which is four spacings of the lower half of the modes. The modes have Bose–Einstein statistics, and the structure is frozen at every temperature. Anharmonicity, the long free paths of sound waves, any electrons' heat and a film's interfaces are left out.", "known_error": "It usually reads low, and it failed its check on films. For about 55 bulk oxide glasses at room temperature, it gave a median 0.8 of the measured value, and 0.65 to 1.1 for eight in ten. About a quarter of those were measured as diffusivities, which we multiplied by our own heat capacities. For 19 oxide and nitride films the median was 0.8 too, but that range was 0.5 to 1.6, and it predicted the changes between one laboratory's films no better than assuming none. In–Zn and In–Ga–Zn oxides read 0.45 to 0.75, and no oxide of Hf or Zr could be checked. Other temperatures are nearly unchecked, and the cold values can be much lower still, as Si₃N₄'s was at 100 K.", "at_300_k_w_per_m_k": 0.655, "along_x_y_and_z_at_300_k_w_per_m_k": [0.633, 0.675, 0.657], "by_temperature_w_per_m_k": {"100 K": 0.372, "150 K": 0.486, "200 K": 0.564, "250 K": 0.618, "300 K": 0.655, "400 K": 0.701, "500 K": 0.727, "600 K": 0.742}}, "dielectric_response": {"method": "Perturbation theory in r²SCAN+rVV10 by our DFT code, on a shifted 2×2×2 mesh, with the ions' part from the harmonic modes at Γ. One soft mode can dominate that part in a cell.", "known_error": "These weren't themselves checked against measurements. In 356 oxide cells both constants were a median 2% above those of a method in VASP, whose static constant erred by about 25% against measured oxides. That one was 1.6 to 1.8 times too high for five of nine films with much La or Zr, and only 0.4 to 0.6 of the four highest measured constants, those of Nb₂O₅, SrTa₂O₆, LaLuO₃ and a bismuth borate.", "electronic_dielectric_constant": 4.2, "static_dielectric_constant": 24.4, "mean_born_charges_e": {"Bi": 3.84, "La": 4.25, "Nb": 5.29, "O": -2.39, "Si": 3.37}}, "run_times": ["r²SCAN+rVV10 relaxation, perturbation theory with a field and Allen–Feldman sums in our DFT code (100 atoms): 671 s on 16 vCPUs (AMD EPYC)."]}